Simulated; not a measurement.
{"formula": "CaPbSiO5", "space_group": "C2/c", "property": "orbital make-up of the electronic states", "method": {"name": "r²SCAN, with Löwdin's projections of the states", "program": "our DFT code", "known_error": "In our tests on 61 crystals, our DFT code and VASP agreed within 0.05 eV on a centre and 1 point on a share nine times in ten, but another choice of orbitals often changes a share by 10 to 60% of itself, and typically moves a centre by 0.1 eV, or by 0.3 for an early metal's d and 0.7 for a metal's p."}, "notes": ["Our DFT code projects the states on free atoms' orbitals, made orthogonal by Löwdin's method, and our own script averages over energy, so counts and shares are approximate.", "A shell's centre is the mean energy of the middle 80% of its filled states, over all its element's atoms, and its marks are the means around their 10% and 90% points. Its count includes its share of the bonds, so a formally empty shell has one too.", "What a shell has below the lowest energy that is counted, as in the 2s bands of N, O and F, is left out, so its count can be short.", "Energies are from the valence-band top, and states are counted down to −12 eV, or −17 for Pb 6s. A shell may have gaps between its marks, so its centre is a mean and needn't be a level. Weight in a distant band can pull a mark far out, and the centre too.", "The shares of the highest filled and the lowest empty state are means over any states that are degenerate with them. Those within 0.3 eV can differ, since a flatter band nearby can outweigh that state.", "The rest of the states lies in shells that aren't named, such as most elements' outer s, or in no orbital, as between the atoms. Most metals' empty p shells aren't projected on, so their neighbours' counts and shares take in part of that weight.", "The empty d shell of Ca is projected on for the shares, and not for the counts.", "The d shell of Ca is wide enough to take in part of the neighbours' states, so its weight in the filled states can be too high.", "These states are calculated without spin–orbit coupling, which would split Pb 6p.", "The remaining notes are on the crystal's structure and ground state.", "The gap in r²SCAN is typically 20 to 30% too narrow, by our tests."], "structure": {"cell": {"a": 6.778, "b": 9.124, "c": 7.284, "beta": 112.47}, "sites": [["Ca", "4e", 0, 0.3455, 0.25], ["Pb", "4a", 0, 0, 0], ["Si", "4e", 0, 0.6819, 0.25], ["O", "4e", 0, 0.1001, 0.25], ["O", "8f", 0.1212, 0.215, 0.6403], ["O", "8f", 0.1627, 0.4305, 0.9152]], "relaxed_in": "r²SCAN", "starting_structure": "a calculated one from the Alexandria database"}, "values": {"filled_shells": {"Pb 6s": {"electrons_per_atom": 0.9, "centre_eV": -7.12, "lower_mark_eV": -8.3, "upper_mark_eV": -4.2}, "Pb 6p": {"electrons_per_atom": 0.9, "centre_eV": -3.67, "lower_mark_eV": -5.5, "upper_mark_eV": -1.7}, "Si 3p": {"electrons_per_atom": 0.9, "centre_eV": -3.53, "lower_mark_eV": -4.8, "upper_mark_eV": -2.0}, "O 2p": {"electrons_per_atom": 5.1, "centre_eV": -2.0, "lower_mark_eV": -4.9, "upper_mark_eV": -0.4}}, "shares_within_0.3_eV_of_the_valence_band_top_percent": {"O 2p": 96, "Ca 3d": 1, "the rest": 3}, "shares_within_0.3_eV_of_the_conduction_band_bottom_percent": {"O 2p": 37, "Pb 6s": 34, "Ca 3d": 1, "the rest": 28}, "shares_of_the_highest_filled_state_percent": {"O 2p": 96, "Ca 3d": 1, "the rest": 3}, "shares_of_the_lowest_empty_state_percent": {"O 2p": 34, "Pb 6s": 32, "the rest": 33}}, "ground_state": {"method": "r²SCAN", "program": "our DFT code", "energy_above_hull_meV_per_atom": 25, "magnetic_order": "none"}, "run_times": {"this_property": ["Our DFT code, r²SCAN single point with density of states, 2 runs (16 atoms, 100 k-points, 1,089-point k-mesh for the density of states): 30 to 44 s each on 16 vCPUs (Intel Xeon).", "Of these, the runs added for the analysis of the shells (methods run: r²SCAN) used 12 vCPU-minutes.", "Of these, the runs added for the analysis of the band edges (methods run: r²SCAN) used 8.0 vCPU-minutes.", "A calculation may also rest on runs that weren't added for it."]}}